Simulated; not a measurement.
{"step": "IrF6* + Si* → IrF5* + SiF*", "face": "Ir(111)", "about": "Part of a network of reactions for the thermal atomic layer deposition of Ir on itself. The slab was cut from the crystal at rev-vdW-DF2's lattice (a = 3.859 Å), and is 11.1 Å thick, with its lowest 67% of atoms held. In rev-vdW-DF2's tests of this slab with Cl, CO and an adatom, a finer k-mesh than the energies' moved an energy of adsorption by up to 0.02 eV (1.0%), a wider cell (where the site was the same) by 0.05 eV (2.3%), and more held layers by 0.06 eV (2.9%), where the percentages are of those energies' mean size.", "method": "Plane-wave PAW DFT in our DFT code. rev-vdW-DF2 made the structures and vibrations, from starts that learned potentials proposed, and r²SCAN+rVV10, optB88-vdW and RPBE are single points on those structures. optB88-vdW is close kin to rev-vdW-DF2, so their agreement shows little, and RPBE has no dispersion, so it binds large fragments too weakly. A star marks what is adsorbed. Each fragment is alone in its cell on a clean face, where a film that grows is crowded and rough. Energies are electronic, with no zero-point energy unless they say so. The slab is Ir96, with its lowest 64 atoms held, in a cell of 1.03 nm² by 30 Å, with a dipole correction. Its k-mesh is 2×2 shifted for structures and 3×3 shifted for energies, which are extrapolated from a Gaussian smearing of 0.2 eV. Each energy had a search for lower electronic states. rev-vdW-DF2's also tested for a magnet, and the other methods have spin only where it found one. Wavenumbers are with the slab held still, so by the reduced mass the stretch of a bond to one of its atoms is too low, by up to about half where that atom is much the lighter. Reactants and products are each at their lowest found, and apart, from runs that aren't among those timed here. For a metal complex that any cycle doses, a whole silane, H2, O2, O3 and N2O, that is only among the forms in which it lands from the gas. Atoms count as bonded within 1.22 times the sum of their covalent radii plus 0.1 Å, and hollows of different stacking aren't told apart.", "search": "The learned potential PET-MAD began 18 scans and 40 guesses with the bonds half made, and refined the lowest, which it also tried at 24 other places. Another learned potential climbed from 32 copies of the lowest tops. DFT tried 2 of the lowest paths, and a lower one may exist. Moves between sites and conformers are taken to be faster than the step. One calculator jumped between all these structures, which is the likely cause of any warning on its trajectory's energy.", "known_errors": ["Against 15 barriers of small molecules on Ru, Rh, Ir and NiAl, derived from measurements (three are those of functionals that match molecular beams, one of them RPBE), the mean absolute error was 0.41 eV (46% of the mean size) in rev-vdW-DF2, 0.50 (55%) in r²SCAN+rVV10, 0.35 (39%) in optB88-vdW and 0.16 (18%) in RPBE. On average rev-vdW-DF2 put the 7 from the gas 0.56 eV (77%) too low, the 5 splittings on the surface 0.29 eV (31%) too low and the 3 recombinations 0.28 eV (22%) too high. In rev-vdW-DF2, 29 differences between them of over 0.2 eV (0.87 on average) were 58% off, and 86% had the right sign. So rev-vdW-DF2 missed our pass mark (0.2 eV and 25%, with differences under 50% off and 85% right in sign). RPBE met it. Trends between faces are barely tested. No measured case had a halogen, a precursor or a large ligand, or was on Mo or a silicide.", "In all 26 whole reactions that were checked against tabulated enthalpies (of metal halides, carbonyls and RuO₄), all four methods put the way from the gaseous precursor to the film too far uphill, by a mean 1.6 to 1.9 eV a molecule (47% to 57% of the mean size). Their spread doesn't show this error, and how it's shared among the steps is unknown.", "A random 162 steps were searched again on PET-MAD alone, about three times as hard and from another seed. In rev-vdW-DF2 its top was over 0.1 eV lower (about 14% of a typical barrier) in 24, and that much higher in 11. Only 10 of the lower ones were converged saddles that lead to the products, and those were at most 0.5 eV lower.", "As a test of the program alone, VASP made r²SCAN+rVV10 single points on the same structures for 1099 steps of smaller fragments without spin. Its barriers differed from our DFT code's by a mean 0.004 eV (0.6% of their mean size), and by at most 0.03."], "outcome": "The top is a saddle that was converged on DFT's forces, with a negative curvature along its mode. DFT relaxations from its two sides gave the structures before and after it. Those could stop at 0.05 eV/Å, so either may be a shelf and no true minimum.", "reaction_energy_eV": {"rev-vdW-DF2": -2.69, "r²SCAN+rVV10": -2.92, "optB88-vdW": -2.6, "RPBE": -2.36, "range": "0.56 eV, 21% of their mean size (0.32 eV without RPBE)", "signs": "agree"}, "in_rev-vdW-DF2": {"apart": {"IrF6*": "F to 1 Ir (×3)", "Si*": "Si to 3 Ir", "IrF5*": "Ir to 2 Ir; F to 1 Ir (×4)", "SiF*": "Si to 3 Ir"}, "along_the_path": {"before": {"eV_against_the_top_on_the_structures_mesh": -0.02, "parting_Ir1–F7_Å": 2.17, "forming_F7–Si8_Å": 2.62, "bonded": "Ir to 1 Ir; F to 1 Ir (×3); Si to 3 Ir"}, "top": {"eV_against_the_top_on_the_structures_mesh": 0.0, "parting_Ir1–F7_Å": 2.32, "forming_F7–Si8_Å": 2.35, "bonded": "Ir to 1 Ir; F to 1 Ir (×3); Si to 3 Ir"}, "after": {"eV_against_the_top_on_the_structures_mesh": -2.68, "parting_Ir1–F7_Å": 4.43, "forming_F7–Si8_Å": 1.58, "bonded": "Ir to 1 Ir; F to 1 Ir (×2); Si to 3 Ir"}}, "at_the_top": {"bonds_to_the_slab_Å": {"Ir1–Ir(s)": [2.62], "F4–Ir(s)": [2.09], "F5–Ir(s)": [2.08], "F7–Ir(s)": [2.13], "Si8–Ir(s)": [2.34, 2.35, 2.63]}, "own_bonds_Å": {"Ir1–F2": 1.88, "Ir1–F3": 1.89, "Ir1–F4": 2.18, "Ir1–F5": 2.17, "Ir1–F6": 1.89, "Ir1–F7": 2.32}, "bader_charge_e": -0.37, "bader_charges_e": {"Ir1": 1.77, "F2": -0.48, "F3": -0.49, "F4": -0.57, "F5": -0.57, "F6": -0.49, "F7": -0.62, "Si8": 1.08}, "work_function_eV": {"clean": 5.75, "with_it": 6.89}, "d_band_centre_of_the_bonded_atoms_when_clean_eV": -2.13, "largest_move_of_a_slab_atom_Å": 0.1, "wavenumbers_cm-1": "149i 55 59 84 89 101 107 124 191 201 212 224 234 236 266 274 283 320 388 416 422 606 608 619", "structure_Å": "Ir1 0.00 0.00 2.65; F2 -0.81 1.41 3.60; F3 -0.79 -1.41 3.63; F4 1.05 1.81 2.03; F5 -2.09 -0.03 2.04; F6 1.62 -0.01 3.61; F7 1.13 -1.95 2.12; Si8 1.40 -4.28 1.84; Ir(s) 0.06 -0.06 0.03; Ir(s) 1.41 2.29 0.03; Ir(s) -2.66 -0.05 0.03; Ir(s) 1.41 -2.36 0.04; Ir(s) -0.02 -4.81 0.06; Ir(s) 2.85 -4.81 0.07"}}, "notes": ["IrF6* is taken as it lands from the gas, with no full bond from its Ir to the slab. A form with one may be much lower, and may be the one in which it lands on another face."], "run_times": ["a search for a fragment's poses with the learned potential PET-MAD (103 atoms): 430 s on 16 vCPUs (AMD EPYC).", "a search for a step's saddles with the learned potential PET-MAD (104 atoms): 3,430 s on 16 vCPUs (Intel Xeon).", "rev-vdW-DF2 search for a saddle and its ends in our DFT code, with the learned potential PET-MAD choosing the steps (104 atoms): 12,894 s on 16 vCPUs (AMD EPYC).", "rev-vdW-DF2 relaxation of a slab in our DFT code (96 atoms): 58 s on 16 vCPUs (AMD EPYC).", "rev-vdW-DF2 single point on a slab in our DFT code, with a search for lower electronic states, 2 runs (96 atoms): 37 to 456 s each on 16 vCPUs (AMD EPYC).", "r²SCAN+rVV10 single point on a slab in our DFT code, with a search for lower electronic states, 2 runs (96 to 104 atoms): 276 to 311 s each on 16 vCPUs (AMD EPYC).", "optB88-vdW single point on a slab in our DFT code, with a search for lower electronic states, 2 runs (96 to 104 atoms): 70 to 127 s each on 16 vCPUs (AMD EPYC, Intel Xeon).", "RPBE single point on a slab in our DFT code, with a search for lower electronic states, 2 runs (96 to 104 atoms): 52 to 83 s each on 16 vCPUs (AMD EPYC).", "searches for saddles and their ends with a learned potential, and not DFT (104 atoms): 10 s on one shared H100.", "rev-vdW-DF2 single point on a slab in our DFT code, with a search for lower electronic states (104 atoms): 493 s on 32 vCPUs (Intel Xeon).", "rev-vdW-DF2 force constants of an adsorbate by finite differences in our DFT code, 2 runs (104 atoms): 1,188 to 1,352 s each on 16 vCPUs (AMD EPYC)."]}